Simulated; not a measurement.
{"formula": "Sr2Y4Cu2Fe2O13", "space_group": "C2/c", "property": "refractive index and optical absorption", "method": {"name": "r²SCAN+U by independent particles, moved to HSE06's gap, without excitons, local fields, phonons or spin–orbit coupling", "program": "dft", "known_error": "We have no test on magnets, and in our tests on 54 other crystals with direct gaps over 1.2 eV, it missed the refractive index measured below the gap by 3% on average."}, "notes": ["The onsets share the error of HSE06's gap. In our tests on 44 magnetic insulators of 3d metals, HSE06 missed the measured gap, mostly an edge of absorption, by 0.7 eV on average, and was usually too wide.", "Coordinates of k are in the reciprocal axes of the conventional cell.", "The remaining notes are on the crystal's structure and ground state.", "r²SCAN binds monovalent Cu in oxides too weakly against divalent Cu and the metal, by about 0.1 eV for each Cu atom in our test against measurement. So it makes Cu₂O unstable against CuO and Cu, though the real one is stable.", "r²SCAN+U can choose the wrong magnetic order, or give one to a crystal that really has none."], "caution": "Some of these results are doubtful; see the notes after them.", "structure": {"cell": {"a": 22.835, "b": 5.41, "c": 10.708, "beta": 117.42}, "sites": [["Sr", "8f", 0.2497, 0.0427, 0.3659], ["Y", "8f", 0.0658, 0.0388, 0.1765], ["Y", "8f", 0.066, 0.455, 0.4538], ["Cu", "8f", 0.1462, 0.0337, 0.0129], ["Fe", "8f", 0.1558, 0.4675, 0.7891], ["O", "4e", 0, 0.2479, 0.25], ["O", "8f", 0.0002, 0.2506, 0.5278], ["O", "8f", 0.1049, 0.2587, 0.8512], ["O", "8f", 0.1406, 0.2953, 0.1382], ["O", "8f", 0.1435, 0.2087, 0.6464], ["O", "8f", 0.1443, 0.2468, 0.393], ["O", "8f", 0.2466, 0.4456, 0.8877]], "relaxed_in": "r²SCAN+U (U = 2.5 eV on Fe)", "starting_structure": "a calculated one from the Materials Project"}, "values": {"refractive_index_at_long_wavelengths": 2.08, "electronic_permittivity": 4.31, "refractive_index_at_589_nm": 2.17, "refractive_index_at_589_nm_by_polarisation": {"perpendicular to the bc plane": 2.04, "along c": 2.22, "along b": 2.24}, "birefringence_at_long_wavelengths": 0.138, "birefringence_at_589_nm": 0.2, "abbe_number": 13, "onset_of_direct_absorption_at_1_per_μm_eV": 3.01, "onset_above_band_gap_eV": 0.08, "onset_of_direct_absorption_at_10_per_μm_eV": 3.28, "direct_absorption_at_589_nm_per_μm": 0, "efficiency_of_an_ideal_solar_cell_0.5_μm_thick_by_direct_absorption_percent": 4.3}, "ground_state": {"method": "r²SCAN+U", "program": "dft", "energy_above_hull_meV_per_atom": 6, "magnetic_order": "antiferromagnetic"}, "notes_on_the_results": {"notes": ["Every transition is moved up by 1.77 eV, which makes the least direct gap 3.01 eV, as in HSE06. The band gap in HSE06 is 2.93 eV, and without phonons nothing is absorbed between the two.", "The transition across r²SCAN+U's least direct gap, at the zone-boundary point k = (0.5, 0.5, 0), is forbidden or nearly so: its Kane energy 2|p|²/m is under 0.01 eV. The first transition at that point whose mean Kane energy is 1 eV or more lies 2.89 eV higher.", "Some polarisation reaches 1 per μm at 3.01 eV, and at 3.25 eV all of them do, a spread of 0.24 eV. The first polarisation lies along b and the last nearly perpendicular to the bc plane, 90° apart.", "Up to 10 eV, the mean ε₂, smoothed by 0.1 eV, has peaks of 2.2 at 3.5 eV, 3.3 at 5.1 eV and 3.1 at 5.9 eV.", "Sunlight (AM1.5G) offers 2.3 mA/cm² above the band gap of 2.93 eV, of which a film 500 nm thick on a mirror, with no reflection at its front, absorbs 1.8 by direct transitions. With only the radiative loss of a perfect absorber with that gap, a film's efficiency would be 4.3%. That is as uncertain as the absorption near the edge.", "The shift exceeds the gap that it corrects, so the strength of the absorption near the edge is uncertain. Where that absorption is strong, the index is uncertain too, even at long wavelengths. In a magnet one shift for all transitions is crude, and those within an ion's own shell, which colour many such crystals, are missing.", "The remaining notes are on the crystal's structure and ground state.", "The crystal has moments on Cu, which has no U, and in our tests on such compounds the gap in r²SCAN+U was typically a third of HSE06's."]}, "run_times": {"this_property": ["HSE06 single point with band energies (46 atoms, 15 k-points, bands at 6 k-points, spin-polarised): 3.4 min on 32 vCPUs (Intel Xeon).", "r²SCAN+U single point with independent-particle optics (46 atoms, 64 k-points, 32-point k-mesh for the optics, 421 bands, k·p interpolation between the k-points, spin-polarised): 3.6 min on 16 vCPUs (AMD EPYC).", "r²SCAN+U single point with independent-particle optics (46 atoms, 64 k-points, 1 k-point for the optics, 138 empty bands, spin-polarised): 3.7 min on 16 vCPUs (AMD EPYC).", "Together these used 3.7 vCPU-hours."]}}